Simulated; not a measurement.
{"step": "Al(CH3)2Cl* → Al(CH3)2* + Cl*", "covered_by": "F*, 21 in the cell, or 15.1 a nm²", "face": "Al₃Ta(110)", "about": "Part of a network of reactions for the thermal atomic layer deposition of Al3Ta on itself. The slab was cut from the crystal at rev-vdW-DF2's lattice (a = 3.846, c = 8.550 Å), and is 8.1 Å thick, with its lowest 57% of atoms held and Al outermost. In rev-vdW-DF2 it had the lowest surface energy of 23 endings of 9 low-index faces that aren't polar, each in its smallest cell, at chemical potentials midway between those of the film's equilibria with its two neighbouring solids. In rev-vdW-DF2's tests of this slab with Cl, CO and an adatom, a finer k-mesh than the energies' moved an energy of adsorption by up to 0.01 eV (0.7%), a wider cell (where the site was the same) by 0.01 eV (0.6%), and more held layers by 0.04 eV (2.3%), where the percentages are of those energies' mean size.", "method": "Plane-wave PAW DFT in our DFT code. rev-vdW-DF2 made the structures and vibrations, from starts that learned potentials proposed, and r²SCAN+rVV10, optB88-vdW and RPBE are single points on those structures. optB88-vdW is close kin to rev-vdW-DF2, so their agreement shows little. RPBE has no dispersion, so it binds large fragments too weakly, to the slab and to each other. A star marks what is adsorbed. Energies are electronic, with no zero-point energy unless they say so. PET-MAD ran with D3 dispersion. The slab is Al66Ta18, with its lowest 48 atoms held, in a cell of 1.40 nm² by 27.5 Å, with a dipole correction. Its k-mesh is 2×2 shifted for structures and 3×3 for energies, which are extrapolated from a Gaussian smearing of 0.2 eV. Each energy had a search for lower electronic states. rev-vdW-DF2's also tested for a magnet, and the other methods have spin only where it found one. In a bond or a structure the slab's atoms are marked (s) and the layer's (l), and z is from the slab's highest atom under the layer alone. Atoms count as bonded within 1.22 times the sum of their covalent radii plus 0.1 Å, and hollows of different stacking aren't told apart. Wavenumbers are with the slab held still, so by the reduced mass the stretch of a bond to one of its atoms is too low, by up to about half where that atom is much the lighter. The layer is held still too, so the stretch of a heavy atom's bond to one of its light atoms can be several times too low. The layer's copies are spectators, and whatever the equation names is added to them. Every structure has that same count, which stay whole on the slab but are arranged anew, and its energy is taken against the layer alone, as its own search arranged it, which needn't be the lowest way. What is added can squeeze the spectators into the rest of a small cell, which can cost more than on a wide face at this coverage. Only a metal atom that is added, bare or in a complex, may bond to spectators, and not if one of its ligands is their like. Any other bond to one counts as another species, and so as another step. Whether such a layer would form, or last at a process's temperature, isn't tested here. Each reactant and product is at its lowest found, in a cell of its own with the whole layer. But Al(CH3)2Cl* was sought by landing the free molecule, so a lower form may lie behind a barrier. A path may pass through such a form, and the values still count from the given one.", "the_layer_alone_in_rev-vdW-DF2": {"copies_by_their_bonds": {"F to 2 Al": 15, "F to 1 Al and 1 Ta": 3, "F to 1 Al": 2, "F to 2 Al and 1 Ta": 1}, "copies_under_a_slab_atom": 1, "it_rebuilds_the_face": "It moves atoms of the slab by up to about 1.6 Å."}, "search": "The learned potential PET-MAD began 18 scans and 40 guesses with the bonds half made, tried tops in 64 further arrangements of the spectators, and refined the lowest. A further search put DFT's top on the clean face among the spectators. DFT tried only the lowest few paths, and a lower one may exist. Moves between sites, of the spectators too, are taken to be faster than the step.", "known_errors": ["Against 15 barriers of small molecules on Ru, Rh, Ir and NiAl, derived from measurements (three are those of functionals that match molecular beams, one of them RPBE), the mean absolute error was 0.41 eV (46% of the mean size) in rev-vdW-DF2, 0.50 (55%) in r²SCAN+rVV10, 0.35 (39%) in optB88-vdW and 0.16 (18%) in RPBE. On average rev-vdW-DF2 put the 7 from the gas 0.56 eV (77%) too low, the 5 splittings on the surface 0.29 eV (31%) too low and the 3 recombinations 0.28 eV (22%) too high. In rev-vdW-DF2, 29 differences between them of over 0.2 eV (0.87 on average) were 58% off, and 86% had the right sign. So rev-vdW-DF2 missed our pass mark (0.2 eV and 25%, with differences under 50% off and 85% right in sign). RPBE met it. Trends between faces are barely tested. No measured case had a halogen, a precursor or a large ligand, or was on Mo or a silicide.", "In all 26 whole reactions that were checked against tabulated enthalpies (of metal halides, carbonyls and RuO₄), all four methods put the way from the gaseous precursor to the film too far uphill, by a mean 1.6 to 1.9 eV a molecule (47% to 57% of the mean size). Their spread doesn't show this error, and how it's shared among the steps is unknown.", "That check is of clean faces. Among spectators only two values were checked, water's binding among O on Ru and CO's barrier to burning among O on Rh (with 0.44 of a layer, against the measured 0.5), and the mean absolute error was 0.18 eV (20% of the mean size) in rev-vdW-DF2, 0.33 (37%) in r²SCAN+rVV10, 0.18 (21%) in optB88-vdW and 0.27 (30%) in RPBE. These are too few for a pass.", "A lower arrangement may exist. A fragment that is no step's reactant has seldom had such a start.", "Of 161 random states and tops on covered faces, a search twice as long from another seed found one lower by over 0.1 eV for 29 (18%), by 1.12 eV at most, and only a higher one for 25. It found one for 1 of the 2 that had none.", "In 14 random cases with no spin in the narrower cells, VASP's r²SCAN+rVV10 gave the saddles' heights over their two ends within 0.008 eV of this program's on average (1.0% of their mean size), and 0.04 eV at worst."], "outcome": "The top is a saddle that was converged on DFT's forces, with a negative curvature along its mode. DFT relaxations from its two sides gave the structures before and after it. Those could stop at 0.05 eV/Å, so either may be a shelf and no true minimum.", "top_above_the_reactants_eV": {"covered": {"rev-vdW-DF2": 0.05, "r²SCAN+rVV10": 0.06, "optB88-vdW": 0.04, "RPBE": 0.13, "range": "0.09 eV, of values near zero (0.02 eV without RPBE)"}, "clean": {"r²SCAN+rVV10": 0.62, "optB88-vdW": 0.59, "RPBE": 0.52}}, "top_above_the_free_molecule_eV": {"covered": {"rev-vdW-DF2": -1.77, "r²SCAN+rVV10": -1.96, "optB88-vdW": -2.04, "RPBE": -0.87, "range": "1.17 eV, 70% of their mean size (0.27 eV without RPBE)", "signs": "agree"}, "clean": {"r²SCAN+rVV10": -1.07, "optB88-vdW": -0.89, "RPBE": -0.11}}, "rise_of_the_top_from_the_clean_face_eV": {"r²SCAN+rVV10": -0.89, "optB88-vdW": -1.15, "RPBE": -0.76, "signs": "agree"}, "rates": {"about": "By transition-state theory, at kT/h over the highest in free energy of the top and the two sides, with no tunnelling, diffusion or count of equivalent paths. Where two fragments meet, a constant is per site, and is to be multiplied by both coverages. The adsorbate's atoms vibrate harmonically on a rigid slab, with imaginary modes and those under 50 cm⁻¹ raised to that, which understates the entropy of what is loosely bound. They leave out the layer's own vibrations and the entropy of its arrangements. The products apart have no energy here, so no rise to them is counted.", "°C": [200, 300, 400], "forward": {"rev-vdW-DF2_zero_point_change_to_the_top_eV": -0.01, "rev-vdW-DF2_prefactor_over_the_top_at_300_°C_per_s": "4.3e+12", "log10_rate_constant_per_s": {"rev-vdW-DF2": [12.1, 12.2, 12.3], "r²SCAN+rVV10": [12.1, 12.2, 12.3], "optB88-vdW": [12.3, 12.4, 12.4], "RPBE": [11.3, 11.5, 11.7], "range": [1.0, 0.9, 0.7], "range_without_RPBE": [0.2, 0.2, 0.1]}}, "from_the_gas": {"about": "Of an ideal gas that is trapped at every collision, and then either leaves or takes this step, on 15 sites a nm². It assumes a free way to where the path begins, which may be a ready hole in the layer, so the real chance may be orders of magnitude lower.", "collisions_per_site_and_s_at_10_Pa": [8400.0, 7600.0, 7000.0], "log10_chance_per_collision_if_the_way_in_is_free": {"rev-vdW-DF2": [0.0, 0.0, 0.0], "r²SCAN+rVV10": [0.0, 0.0, 0.0], "optB88-vdW": [0.0, 0.0, 0.0], "RPBE": [0.0, 0.0, -0.1], "range": [0.0, 0.0, 0.1], "range_without_RPBE": [0.0, 0.0, 0.0]}}}, "in_rev-vdW-DF2": {"apart": {"Al(CH3)2Cl*": "Cl to 1 Al; Al to a spectator's F"}, "along_the_path": {"before": {"eV_against_the_top_on_the_structures_mesh": -0.05, "parting_Al1–Cl10_Å": 2.45, "bonded": "Cl to 1 Al; Al to a spectator's F"}, "top": {"eV_against_the_top_on_the_structures_mesh": 0.0, "parting_Al1–Cl10_Å": 2.75, "bonded": "Cl to 1 Al; Al to a spectator's F"}, "after": {"eV_against_the_top_on_the_structures_mesh": -0.47, "parting_Al1–Cl10_Å": 4.11, "bonded": "Cl to 1 Al; Al to a spectator's F (×2)"}}, "at_the_top": {"bonds_to_the_slab_Å": {"Cl10–Al(s)": [2.18]}, "own_bonds_Å": {"Al1–C2": 1.94, "Al1–C6": 1.94, "Al1–Cl10": 2.75}, "bader_charge_e": 0.13, "bader_charges_e": {"Al1": 2.32, "C2": -0.74, "C6": -0.73, "Cl10": -0.79}, "work_function_eV": {"the_layer_alone": 5.49, "with_it": 4.74}, "wavenumbers_cm-1": "61i 59 66 83 101 116 123 152 160 177 297 324 578 612 628 697 728 731 1195 1198 1400 1403 1406 1412 2938 2944 3006 3015 3019 3038", "to_the_nearest_spectators_Å": ["Al1–F(l) 1.81", "Al1–F(l) 2.72", "Cl10–F(l) 2.95"], "structure_Å": "Al1 0.00 0.00 2.87; C2 0.25 1.79 3.57; H3 0.43 1.78 4.66; H4 -0.65 2.40 3.40; H5 1.09 2.31 3.10; C6 -0.83 -1.58 3.62; H7 -0.75 -1.54 4.72; H8 -0.38 -2.52 3.30; H9 -1.90 -1.61 3.36; Cl10 2.60 -0.91 2.81; Al(s) 2.77 -2.11 1.00; F(l) 0.36 0.08 1.10; F(l) -2.26 0.47 1.42; F(l) 1.06 -2.75 1.10"}}, "notes": ["Al(CH3)2Cl* is bound differently on the clean face (Al to 3 Al and 1 Ta; C to 1 Al; Cl to 1 Al), so the two faces' values are of unlike states.", "On the clean face, the saddle's mode hardly changes the reacting Al–Cl distance, so it's mainly another motion, such as a turn, a slide or an approach to the slab.", "The two faces' tops are bound in unlike ways, so their difference includes a change of path."], "doubts": ["The barrier to getting through the layer from the gas has no estimate here, and may be what limits this step.", "Some of these results are doubtful; see the notes after them."], "notes_on_the_results": {"doubts": ["Al(CH3)2Cl*, with the layer, moves an atom of the slab by about 1.99 Å, so it doesn't simply lie on the face as that was cut.", "The top, with the layer, moves an atom of the slab by about 2.06 Å, so it doesn't simply lie on the face as that was cut.", "The top is taken against the reactant's rearranged layer too."]}, "run_times": ["a search for a fragment's layers with the learned potential PET-MAD (114 atoms): 6,255 s on 16 vCPUs (AMD EPYC).", "anneals by molecular dynamics, and relaxations with a learned potential, and not DFT (105 atoms): 99 s on one shared H100.", "relaxations with a learned potential, and not DFT (105 atoms): 2 s on one shared H100.", "rev-vdW-DF2 relaxation of a slab in our DFT code, 5 runs (105 atoms): 83 to 172 s each on 16 vCPUs (AMD EPYC).", "rev-vdW-DF2 single point on a slab in our DFT code, with a search for lower electronic states, 6 runs (105 to 115 atoms): 41 to 486 s each on 16 vCPUs (AMD EPYC, Intel Xeon).", "a search for a fragment's poses with the learned potential PET-MAD (94 atoms): 876 s on 16 vCPUs (AMD EPYC).", "a search for a step's saddles with the learned potential PET-MAD, 3 runs (94 to 115 atoms): 1,346 to 1,712 s each on 16 vCPUs (AMD EPYC, Intel Xeon).", "a search for a fragment's poses among spectators with the learned potential PET-MAD (115 atoms): 1,548 s on 16 vCPUs (AMD EPYC).", "rev-vdW-DF2 search for a saddle and its ends in our DFT code, with the learned potential PET-MAD choosing the steps, 2 runs (115 atoms): 387 to 1,408 s each on 16 vCPUs (AMD EPYC).", "r²SCAN+rVV10 single point on a slab in our DFT code, with a search for lower electronic states, 3 runs (105 to 115 atoms): 141 to 370 s each on 16 vCPUs (AMD EPYC, Intel Xeon).", "optB88-vdW single point on a slab in our DFT code, with a search for lower electronic states, 3 runs (105 to 115 atoms): 74 to 170 s each on 16 vCPUs (AMD EPYC, Intel Xeon).", "RPBE single point on a slab in our DFT code, with a search for lower electronic states, 3 runs (105 to 115 atoms): 56 to 192 s each on 16 vCPUs (Intel Xeon).", "rev-vdW-DF2 force constants of an adsorbate by finite differences in our DFT code, 2 runs (115 atoms): 389 to 820 s each on 16 vCPUs (AMD EPYC, Intel Xeon)."]}